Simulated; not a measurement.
{"formula": "Mo5MnRh6", "space_group": "Cmmm", "property": "plasma frequency and Fermi velocity", "method": {"name": "r²SCAN", "program": "The DFT code and BoltzTraP2 26.3.1", "known_error": "In our tests on 28 metals, its plasma frequencies missed the measured ones by 13% in the median and were mostly too high, most of all in the magnets Fe and FeSn, at 1.7 and 2.6 times the measured."}, "notes": ["BoltzTraP2 interpolated the bands from 13702 irreducible k-points. The sums over the Fermi surface are at 300 K, without spin–orbit coupling. The plasma frequency is Drude's, unscreened. All electrons are taken to have one mean free path λ, which isn't calculated. Correlations that make electrons heavier are left out.", "These are the figures of the magnetic order that is given, and can change much with that order.", "The remaining notes are on the crystal's structure and ground state.", "r²SCAN can give a metal moments that are too large, or that the real one lacks, and can choose the wrong order."], "values": {"plasma_frequency_eV": 4.66, "rms_fermi_velocity_1e5_m_per_s": 4.63, "resistivity_times_mean_free_path_1e-16_ohm_m2": 11.3, "lowest_plasma_frequency_eV": 4.35, "highest_plasma_frequency_eV": 5.21, "resistivity_times_mean_free_path_along_best_axis_1e-16_ohm_m2": 8.76, "resistivity_times_mean_free_path_along_worst_axis_1e-16_ohm_m2": 15.1}, "structure": {"cell": {"a": 3.875, "b": 11.578, "c": 7.697}, "sites": [["Mo", "2a", 0, 0, 0], ["Mo", "4i", 0, 0.3319, 0], ["Mo", "4j", 0, 0.33, 0.5], ["Mn", "2d", 0, 0, 0.5], ["Rh", "4l", 0, 0.5, 0.2521], ["Rh", "8n", 0, 0.167, 0.2492]], "relaxed_in": "r²SCAN", "starting_structure": "a calculated one from the Alexandria database"}, "ground_state": {"method": "r²SCAN", "program": "dft", "energy_above_hull_meV_per_atom": 41, "magnetic_order": "antiferromagnetic"}, "notes_on_the_results": {"notes": ["The plasma frequency is 5.21 eV along a, 4.36 along c and 4.35 along b, with a root mean square of 4.66. On their own k-mesh, these sums have 0.56 states per eV and atom at the Fermi level.", "The resistivity times λ is 8.76 × 10⁻¹⁶ Ω m² along a, 11.8 along c and 15.1 along b, with a harmonic mean of 11.3."]}, "run_times": {"this_property": ["r²SCAN single point with band energies, 105 runs (24 atoms, 270 k-points, spin-polarised): from 32 s (bands at 50 k-points) to 5.0 min (bands at 240 k-points) on 16 vCPUs, summing to 3.5 h.", "BoltzTraP2, band interpolation and Boltzmann transport, 5 runs (24 atoms, 38 bands): from 5 s (50 irreducible k-points) to 28 s (1,836 irreducible k-points) on 4 vCPUs (Intel Xeon), summing to 53 s.", "BoltzTraP2, band interpolation and Boltzmann transport, 2 runs (24 atoms, 38 bands): 1.7 min (5,004 irreducible k-points) and 14 min (13,702 irreducible k-points) on 32 vCPUs (Intel Xeon).", "Together these used 64 vCPU-hours."]}}